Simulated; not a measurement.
{"formula": "SrLaIn4", "space_group": "Imm2", "property": "plasma frequency and Fermi velocity", "method": {"name": "r²SCAN", "program": "The DFT code and BoltzTraP2 26.3.1", "known_error": "In our tests on 28 metals, its plasma frequencies missed the measured ones by 13% in the median and were mostly too high, most of all in the magnets Fe and FeSn, at 1.7 and 2.6 times the measured."}, "notes": ["BoltzTraP2 interpolated the bands from 1408 irreducible k-points. The sums over the Fermi surface are at 300 K, without spin–orbit coupling. The plasma frequency is Drude's, unscreened. All electrons are taken to have one mean free path λ, which isn't calculated. Correlations that make electrons heavier are left out."], "structure": {"cell": {"a": 4.861, "b": 7.844, "c": 9.163}, "sites": [["Sr", "2a", 0, 0, 0], ["La", "2b", 0, 0.5, 0.1105], ["In", "4d", 0, 0.1954, 0.3977], ["In", "4d", 0, 0.3062, 0.719]], "relaxed_in": "r²SCAN", "starting_structure": "a calculated one from the Alexandria database"}, "values": {"plasma_frequency_eV": 2.8, "rms_fermi_velocity_1e5_m_per_s": 3.97, "resistivity_times_mean_free_path_1e-16_ohm_m2": 27.5, "lowest_plasma_frequency_eV": 2.21, "highest_plasma_frequency_eV": 3.07, "resistivity_times_mean_free_path_along_best_axis_1e-16_ohm_m2": 22.9, "resistivity_times_mean_free_path_along_worst_axis_1e-16_ohm_m2": 35.2}, "ground_state": {"method": "r²SCAN", "program": "dft", "energy_above_hull_meV_per_atom": 39, "magnetic_order": "none"}, "notes_on_the_results": {"notes": ["The plasma frequency is 3.07 eV along a, 3.05 along c and 2.21 along b, with a root mean square of 2.80. On their own k-mesh, these sums have 0.56 states per eV and atom at the Fermi level.", "The resistivity times λ is 22.9 × 10⁻¹⁶ Ω m² along a, 27.1 along c and 35.2 along b, with a harmonic mean of 27.5."]}, "run_times": {"this_property": ["r²SCAN single point with band energies (6 atoms, 288 k-points, bands at 89 k-points): 29 s on 4 vCPUs (AMD EPYC).", "r²SCAN single point with band energies, 6 runs (6 atoms, 288 k-points): from 15 s (bands at 200 k-points) to 37 s (bands at 1,408 k-points) on 16 vCPUs (AMD EPYC), summing to 2.1 min.", "BoltzTraP2, band interpolation and Boltzmann transport, 4 runs (6 atoms): from 4 s (4 bands, 89 irreducible k-points) to 13 s (5 bands, 1,408 irreducible k-points) on 4 vCPUs (AMD EPYC), summing to 25 s.", "Together these used 37 vCPU-minutes."]}}